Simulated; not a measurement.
{"formula": "Y2Au5Si3", "space_group": "Cmc2_1", "property": "Mössbauer parameters", "of": {"nucleus": "197Au"}, "method": {"name": "r²SCAN", "program": "dft", "known_error": "Those of linear gold(I) were 11 to 38% too small, and those of square-planar gold(III) up to 1.9 mm/s off, most of all where the measured one is near zero."}, "notes": ["Spin–orbit coupling is left out, which can move the gradients at and beside Au. In our tests it moved some heavy elements' by next to nothing, and Bi's in Bi₂Se₃ by over half.", "The line was fitted to shifts from −1.47 to +2.45 mm/s, so one outside that range may be further off."], "structure": {"cell": {"a": 4.329, "b": 24.344, "c": 7.084}, "sites": [["Y", "4a", 0, 0.0203, 0], ["Y", "4a", 0, 0.3251, 0.0212], ["Au", "4a", 0, 0.1007, 0.3395], ["Au", "4a", 0, 0.1928, 0.8538], ["Au", "4a", 0, 0.2193, 0.2534], ["Au", "4a", 0, 0.3772, 0.5468], ["Au", "4a", 0, 0.4475, 0.1977], ["Si", "4a", 0, 0.1048, 0.6916], ["Si", "4a", 0, 0.2716, 0.5572], ["Si", "4a", 0, 0.4524, 0.7919]], "relaxed_in": "r²SCAN", "starting_structure": "a calculated one from the Alexandria database"}, "values": {"sites": {"Au1": {"isomer_shift_mm_per_s": null, "quadrupole_splitting_mm_per_s": -2.73, "Vzz_1e21_V_per_m2": -24.0, "asymmetry": 0.69, "Vzz_axis": "at 52° to its shortest bond (to Si)"}, "Au2": {"isomer_shift_mm_per_s": null, "quadrupole_splitting_mm_per_s": -1.72, "Vzz_1e21_V_per_m2": -16.2, "asymmetry": 0.08, "Vzz_axis": "at 20° to its shortest bond (to Si)"}, "Au3": {"isomer_shift_mm_per_s": null, "quadrupole_splitting_mm_per_s": -1.8, "Vzz_1e21_V_per_m2": -15.7, "asymmetry": 0.73, "Vzz_axis": "at 40° to its shortest bond (to Si)"}, "Au4": {"isomer_shift_mm_per_s": null, "quadrupole_splitting_mm_per_s": -2.13, "Vzz_1e21_V_per_m2": -19.8, "asymmetry": 0.26, "Vzz_axis": "at 29° to its shortest bond (to Si)"}, "Au5": {"isomer_shift_mm_per_s": null, "quadrupole_splitting_mm_per_s": 2.37, "Vzz_1e21_V_per_m2": 22.3, "asymmetry": 0.11, "Vzz_axis": "along c"}}}, "ground_state": {"method": "r²SCAN", "program": "dft", "energy_above_hull_meV_per_atom": 44, "magnetic_order": "none"}, "notes_on_the_results": {"notes": ["The parameters are for atoms at rest. Velocities are for the γ ray of 77.3 keV. The splitting has the sign of eQVzz, for the ground level's tabulated quadrupole moment Q of +547 mb (Stone, IAEA, INDC(NDS)-0833, 2021). A site's number counts its element's sites in the structure's order.", "At Au1 the isomer shift comes out as +3.64 mm/s.", "At Au2 the isomer shift comes out as +2.07 mm/s.", "At Au3 the isomer shift comes out as +3.52 mm/s.", "At Au4 the isomer shift comes out as +1.27 mm/s.", "At Au5 the isomer shift comes out as +3.86 mm/s.", "By Löwdin's projections in the DFT code, Au1's d orbitals hold 9.58 electrons, and dxy + dx²−y² − (dxz + dyz)/2 − dz² is +0.04, with z along the axis of Vzz; Au4's d orbitals hold 9.66 electrons, and dxy + dx²−y² − (dxz + dyz)/2 − dz² is +0.11, with z along the axis of Vzz; Au5's d orbitals hold 9.52 electrons, and dxy + dx²−y² − (dxz + dyz)/2 − dz² is −0.05, with z along the axis of Vzz. These counts move charge from anions to cations, so they compare only between sites with like neighbours, and to about 0.03 electron. A positive imbalance makes Vzz more positive, but uneven p orbitals, which aren't counted, often outweigh it.", "The isomer shift is against a source in Pt, from the density at the nucleus by a straight line that is fitted to the measured shifts of 12 sites. It misses those by nearly a fifth of their range, so the shift isn't given as a value."]}, "run_times": {"this_property": ["r²SCAN single point with electric field gradients (20 atoms, 560 k-points): 4.7 min on 4 vCPUs (Intel Xeon).", "r²SCAN single point with electric field gradients on a coarser k-mesh as a check (20 atoms, 288 k-points): 3.8 min on 4 vCPUs (Intel Xeon).", "r²SCAN single point (20 atoms, 288 k-points): 63 s on 16 vCPUs (Intel Xeon).", "Together these used 51 vCPU-minutes."]}}